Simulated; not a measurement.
{"formula": "KCdZn2(BO3)2F", "space_group": "P-31c", "property": "surface energy and band edges", "of": {"face": "(0 0 0 1)", "terminations": ["Zn, with BO3 at 0.32 Å beneath it as cut", "KF, with Zn at 2.02 Å beneath it as cut"]}, "method": {"name": "r²SCAN on a slab, with HSE06 for the band edges that are marked so", "program": "dft", "known_error": "In our tests on ten faces, ionisation energies were on average 0.4 eV off in HSE06 and 0.8 in r²SCAN, and up to 1.1 and 1.7 too low (MgO), and seven faces' affinities 0.3 and 0.4 eV off on average, and up to 0.9 and 1.2; the surface energy is untested."}, "notes": ["The cut breaks 13.7 K–O (2.94 Å) and 4.6 Zn–F (2.01 Å) bonds per nm², for the two new faces together.", "The slab's two sides differ, so its energy and stress are their means, and any pair of numbers is in the order of the terminations.", "The slab is bare and stoichiometric. A learned potential (PET-OMat) chose its cut and starting positions, from which r²SCAN relaxed it, with its middle held. A reconstruction may have been missed.", "The remaining notes are on the crystal's structure and ground state.", "The gap in r²SCAN is typically 20 to 30% too narrow, by our tests."], "structure": {"cell": {"a": 5.026, "c": 15.094}, "sites": [["K", "2a", 0, 0, 0.25], ["Cd", "2b", 0, 0, 0], ["Zn", "4f", "1/3", "2/3", 0.1165], ["B", "4f", "1/3", "2/3", 0.5953], ["O", "12i", 0.0671, 0.3856, 0.5956], ["F", "2c", "1/3", "2/3", 0.25]], "relaxed_in": "r²SCAN", "starting_structure": "a measured one from the Crystallography Open Database", "slab": {"atoms": 52, "thickness_A": 30.2, "surface_cell": {"a": 5.03, "b": 5.03, "gamma": 120.0}}}, "values": {"mean_surface_energy_J_per_m2": 0.4, "ionisation_energy_eV": [6.22, 5.0], "electron_affinity_eV": [2.83, 1.62], "ionisation_energy_hse06_eV": [7.02, 5.9], "electron_affinity_hse06_eV": [2.38, 1.26], "mean_tensile_surface_stress_averaged_over_directions_N_per_m": 0.3, "outer_atoms_move_out_from_slab_middle_A": [{"Zn": -0.2}, {"K": -0.17, "F": 0.05}]}, "ground_state": {"method": "r²SCAN", "program": "dft", "energy_above_hull_meV_per_atom": 0, "magnetic_order": "none"}, "notes_on_the_results": {"notes": ["Another cut of this face gives 0.46 J/m²."]}, "run_times": {"this_property": ["The learned potential PET-OMat, first guess at the structure, which DFT may not use (26 atoms): 8 s on 4 vCPUs (Intel Xeon).", "The learned potential PET-OMat, screening and relaxations of candidate slabs, 5 runs: from 7 s (at most 128 atoms) to 15 min (at most 200 atoms, 8 faces) on 16 vCPUs (AMD EPYC), summing to 32 min.", "r²SCAN single point, 11 runs: from 9 s (52 atoms, 16 k-points, cell with vacuum) to 1.8 min (130 atoms, 6 k-points, cell with vacuum) on 16 vCPUs, summing to 7.8 min.", "r²SCAN single point, 6 runs: from 12 s (26 atoms, 32 k-points) to 37 s (52 atoms, 6 k-points, cell with vacuum) on 4 vCPUs, summing to 2.2 min.", "r²SCAN relaxation in a fixed cell, 8 runs (cell with vacuum): from 8 s (26 atoms, 16 k-points, 5 steps) to 99 s (182 atoms, 4 k-points, 7 steps) on 16 vCPUs, summing to 6.3 min.", "r²SCAN single point with band energies, 4 runs (cell with vacuum): from 27 s (52 atoms, 16 k-points, bands at 14 k-points) to 2.8 min (104 atoms, 12 k-points, bands at 22 k-points) on 16 vCPUs, summing to 7.3 min.", "r²SCAN single point with band energies (26 atoms, 32 k-points, bands at 1 k-point): 12 s on 4 vCPUs (Intel Xeon).", "HSE06 single point with band energies (26 atoms, 32 k-points, bands at 1 k-point): 36 s on 16 vCPUs (AMD EPYC).", "HSE06 single point, 4 runs (cell with vacuum): from 43 s (26 atoms, 9 k-points) to 2.7 min (130 atoms, 2 k-points) on 16 vCPUs, summing to 5.7 min.", "Together these used 16 vCPU-hours.", "These runs were for 4 cuts of its faces together."]}}